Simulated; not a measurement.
{"formula": "Cu2O", "space_group": "Cmcm", "property": "band gap", "method": {"name": "HSE06, without phonons or spin–orbit coupling, but for the values that name the coupling", "program": "dft", "known_error": "In our tests on 80 compounds of Cu or Ag, HSE06 missed the measured gap by 0.35 eV on average, and was usually too narrow."}, "notes": ["HSE06's band edges were sought on its k-mesh, at points where the ground state's bands lie at or near their edges, and where its own levels pointed to a narrower gap. So a place that symmetry doesn't fix is usually taken from those bands, and is only rough.", "Coordinates of k are in the reciprocal axes of the conventional cell.", "The remaining notes are on the crystal's structure and ground state.", "r²SCAN binds monovalent Cu in oxides too weakly against divalent Cu and the metal, by about 0.1 eV for each Cu atom in our test against measurement. So it makes Cu₂O unstable against CuO and Cu, though the real one is stable."], "caution": "The crystal's structure or ground state is in some doubt; see the notes after the results.", "values": {"band_gap_eV": 1.9, "gap_type": "indirect", "valence_top_at": "zone-boundary point k = (0.5, 0.5, 0)", "conduction_bottom_at": "Γ", "least_direct_gap_eV": 2.41, "least_direct_gap_at": "near k = (0.11, 0, 0)", "band_gap_with_spin_orbit_eV": 1.89}, "measured": ["Measured on Cu2O (phase not stated): band gap 2.17 eV (4.2 K, series limit of yellow excitons, exciton absorption series).", "Measured on Cu2O (cuprite, Pn-3m): band gap 2.1 eV.", "Measured on Cu2O (cubic, Pn-3m): band gap 2.17 eV (298 K).", "Measured on Cu2O (cuprite, Pn-3m): band gap 2.2 eV.", "Measured on Cu2O (Pn-3m): band gap 2.2 eV (0 K).", "Measured on Cu2O (Pn-3m): band gap 2.0 eV (bulk)."], "structure": {"cell": {"a": 3.692, "b": 7.215, "c": 5.888}, "sites": [["Cu", "4a", 0, 0, 0], ["Cu", "4c", 0, 0.311, 0.25], ["O", "4c", 0, 0.8437, 0.25]], "relaxed_in": "r²SCAN", "starting_structure": "a calculated one from the Open Quantum Materials Database"}, "ground_state": {"method": "r²SCAN", "program": "dft", "energy_above_hull_meV_per_atom": 120, "band_gap_eV": 0.72, "magnetic_order": "none"}, "notes_on_the_results": {"notes": ["The gap with spin–orbit coupling is HSE06's, less the 0.01 eV that the coupling takes from the gap in r²SCAN on this structure.", "The remaining notes are on the crystal's structure and ground state.", "Another structure of this formula, a measured one (COD 9007497) in space group Pn-3m, lies 93 meV per atom below the crystal."]}, "run_times": {"this_property": ["HSE06 single point with band energies (6 atoms, 240 k-points, bands at 2 k-points): 17 s on 16 vCPUs (AMD EPYC).", "r²SCAN+SOC single point with band energies (6 atoms, 192 k-points, with a search for the band edges over many further k-points): 6 s on 16 vCPUs (AMD EPYC).", "Together these used 6.1 vCPU-minutes.", "Of these, the runs added for a study of the band edges with spin–orbit coupling (methods run: r²SCAN+SOC) used 96 vCPU-seconds.", "A calculation may also rest on runs that weren't added for it."]}}